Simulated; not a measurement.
{"material": "amorphous Dy₀.₆Si₀.₄O₁.₇ on SiGe₃", "family": "amorphous insulators on silicon, germanium and other cubic channels", "design": {"channel": "SiGe3", "host": "Dy", "guest": "Si", "share": 0.4, "nitrogen": 0}, "what": "one periodic stack of amorphous Dy₀.₆Si₀.₄O₁.₇ and SiGe₃(001), with two interfaces", "formula": "Dy28Ge64O96Si43", "method": "A stack is periodic, with two abrupt interfaces on SiGe₃(001), and has no native oxide, interlayer, hydrogen or fixed charge. The insulator has just enough extra anions to take the electrons of the faces' cut bonds. The channel is an unstrained, ordered cell of eight atoms, and not a random alloy. The insulator was melted and quenched between the faces by the learned potential PET-MAD, with every mass set to 25 u, under restraints that keep the channel whole, its back bonds free of anions, the anions apart and the film unpolarised. Then r²SCAN relaxed it for up to about eight steps at one k-point, with the channel's inner planes held, and lined up the two sides by the potentials at their atoms. The insulator's edges are medians over 6 cells of the glass alone, which PET-MAD quenched and r²SCAN relaxed. They are from PBE0 with 1/ε∞ of exact exchange, in one snapshot of PET-MAD's zero-point and 300 K vibrations. The channel's edges are HSE06's at r²SCAN's lattice, with the valence edge raised as spin–orbit coupling raises r²SCAN's. The code is our DFT code, but for the channel's lattice and spin–orbit shift and the glass's ε∞, which are VASP's.", "check_against_measurements": {"summary": "This method failed its check, against internal photoemission from one group on 12 channels and photoemission from seven groups on silicon. Between channels, a change in the insulator's conduction edge over the channel's valence edge was 0.68 eV off (root mean square), where 0.5 was allowed and predicting no change gives 0.70. A change of insulator was 0.69 eV off for electrons, against 0.64, and 0.87 for holes, against 0.92. Without silica, both were about twice as far off as predicting no change. Against internal photoemission, the conduction edges of insulators other than silica lay 0.5 eV too low on silicon, on average, and 0.5 eV too high on germanium. Barriers for holes were 0.7 eV too high on average, and Al₂O₃'s and HfO₂'s on silicon 0.9 to 2.3 eV too high. Nine of the alloy channels weren't compared, SiGe among them. The channel's gap, which the barrier for electrons subtracts, is unchecked, as are the density, the permittivity and the bonds.", "properties": {}}, "known_limit": "Where our DFT code holds a lanthanide's 4f shell in the core, it uses pslibrary's PAW files with an added f projector. That projector was set by agreement with VASP, so a repeat in VASP isn't wholly independent.", "caveats": ["The potential feels no long-range field, and it sets where the ions near the interface end up, and so the interface's dipole. Melting eight pairs again in r²SCAN moved their mean barriers by up to 0.7 eV, and the standard errors leave that out.", "A stack has a gap if r²SCAN gives it over 0.3 eV at its one k-point. The others are averaged in, and the mean is unsound if they are the majority.", "The learned potential treated Dy as Y. DFT has Dy with its 4f shell in the core, so the edges leave out any 4f levels.", "By our own rule, a cell is partly crystallised if its cations' strongest Bragg peak is over half a perfect crystal's. Glassy ones have 0.15 to 0.4 of it, and some lie between.", "The hybrid's gaps of these glasses can miss those of real films by about 2 eV either way. Silica's is 9.9 eV against a measured 8.9 (Afanas'ev and Stesmans, 2000)."], "this_stack": {"electron_barrier_ev": 3.128, "hole_barrier_ev": 2.972, "r2scan_gap_at_one_k_point_ev": 1.153}, "mean_of_all_stacks": {"electron_barrier_ev": 2.967, "hole_barrier_ev": 3.135, "percent_with_a_gap": 60.0}, "partly_crystallised": false, "strongest_bragg_peak_of_the_cations": 0.241, "mean_atom_of_the_channel_faces": {"bonds_to_insulator_anions": 2.0, "bonds_to_insulator_cations": 0.0, "bonds_along_the_face": 0.0, "share_with_under_four_bonds": 0.0}, "largest_force_left_ev_angstrom": 0.071, "quench_ps": 14.1, "structure_from_learned_potential": {"lattice_angstrom": [[11.229, 0.0, 0.0], [0.0, 11.229, 0.0], [0.0, 0.0, 31.76]], "sites_fractional": [["Ge", 0.9795, 0.9766, 0.4371], ["Ge", 0.2542, 0.2606, 0.4399], ["Ge", 0.0294, 0.5303, 0.4378], ["Ge", 0.2297, 0.7486, 0.4391], ["Ge", 0.5243, 0.0065, 0.4384], ["Ge", 0.7359, 0.2213, 0.4488], ["Ge", 0.4807, 0.4615, 0.4509], ["Ge", 0.7666, 0.7604, 0.4417], ["Ge", 0.3711, 0.1175, 0.398], ["Ge", 0.3788, 0.6184, 0.4042], ["Ge", 0.8669, 0.1234, 0.3976], ["Ge", 0.871, 0.6206, 0.3964], ["Si", 0.132, 0.3842, 0.3955], ["Si", 0.1229, 0.8766, 0.3923], ["Si", 0.6294, 0.3689, 0.4034], ["Si", 0.6376, 0.8751, 0.3954], ["Si", 0.2491, 0.9993, 0.3529], ["Si", 0.256, 0.5037, 0.3542], ["Si", 0.7509, 0.0001, 0.3521], ["Si", 0.7447, 0.4931, 0.356], ["Ge", 0.0011, 0.2525, 0.3557], ["Ge", 0.9971, 0.7479, 0.3524], ["Ge", 0.5013, 0.2504, 0.3563], ["Ge", 0.5023, 0.7482, 0.3567], ["Ge", 0.1264, 0.1236, 0.3094], ["Ge", 0.3736, 0.3764, 0.3094], ["Ge", 0.1264, 0.6236, 0.3094], ["Ge", 0.3736, 0.8764, 0.3094], ["Ge", 0.6264, 0.1236, 0.3094], ["Ge", 0.8736, 0.3764, 0.3094], ["Ge", 0.6264, 0.6236, 0.3094], ["Ge", 0.8736, 0.8764, 0.3094], ["Ge", 0.0014, 0.9986, 0.2642], ["Ge", 0.2486, 0.2514, 0.2642], ["Ge", 0.0014, 0.4986, 0.2642], ["Ge", 0.2486, 0.7514, 0.2642], ["Ge", 0.5014, 0.9986, 0.2642], ["Ge", 0.7486, 0.2514, 0.2642], ["Ge", 0.5014, 0.4986, 0.2642], ["Ge", 0.7486, 0.7514, 0.2642], ["Ge", 0.3736, 0.1236, 0.22], ["Ge", 0.3736, 0.6236, 0.22], ["Ge", 0.8736, 0.1236, 0.22], ["Ge", 0.8736, 0.6236, 0.22], ["Si", 0.1264, 0.3764, 0.22], ["Si", 0.1264, 0.8764, 0.22], ["Si", 0.6264, 0.3764, 0.22], ["Si", 0.6264, 0.8764, 0.22], ["Si", 0.2486, 0.9986, 0.1768], ["Si", 0.2486, 0.4986, 0.1768], ["Si", 0.7486, 0.9986, 0.1768], ["Si", 0.7486, 0.4986, 0.1768], ["Ge", 0.0014, 0.2514, 0.1768], ["Ge", 0.0014, 0.7514, 0.1768], ["Ge", 0.5014, 0.2514, 0.1768], ["Ge", 0.5014, 0.7514, 0.1768], ["Ge", 0.1264, 0.1236, 0.1326], ["Ge", 0.3736, 0.3764, 0.1326], ["Ge", 0.1264, 0.6236, 0.1326], ["Ge", 0.3736, 0.8764, 0.1326], ["Ge", 0.6264, 0.1236, 0.1326], ["Ge", 0.8736, 0.3764, 0.1326], ["Ge", 0.6264, 0.6236, 0.1326], ["Ge", 0.8736, 0.8764, 0.1326], ["Ge", 0.003, 0.0003, 0.0872], ["Ge", 0.2486, 0.2483, 0.0891], ["Ge", 0.0006, 0.5036, 0.0867], ["Ge", 0.253, 0.7476, 0.0879], ["Ge", 0.5121, 0.9978, 0.0852], ["Ge", 0.7475, 0.2523, 0.0835], ["Ge", 0.5133, 0.4972, 0.0874], ["Ge", 0.746, 0.7558, 0.0831], ["Ge", 0.3794, 0.1276, 0.0469], ["Ge", 0.3974, 0.6355, 0.046], ["Ge", 0.8802, 0.1223, 0.0402], ["Ge", 0.8741, 0.6271, 0.0399], ["Si", 0.1351, 0.3802, 0.0466], ["Si", 0.1372, 0.8816, 0.0461], ["Si", 0.6354, 0.3901, 0.037], ["Si", 0.6401, 0.8915, 0.0332], ["Si", 0.263, 0.0012, 0.0046], ["Si", 0.288, 0.4851, 0.0123], ["Si", 0.8016, 0.9884, 0.9878], ["Si", 0.7818, 0.4927, 0.9901], ["Ge", 0.9896, 0.2788, 0.0021], ["Ge", 0.9964, 0.7775, 0.0019], ["Ge", 0.4772, 0.2761, 0.0025], ["Ge", 0.4777, 0.7912, 0.9938], ["Dy", 0.5425, 0.8008, 0.7643], ["O", 0.2075, 0.5678, 0.6003], ["O", 0.0282, 0.6019, 0.5479], ["O", 0.2758, 0.0747, 0.6639], ["O", 0.4139, 0.7568, 0.5393], ["O", 0.2065, 0.1791, 0.5759], ["O", 0.6676, 0.6353, 0.7753], ["O", 0.4496, 0.524, 0.6477], ["Dy", 0.2517, 0.864, 0.7902], ["O", 0.0483, 0.493, 0.9419], ["O", 0.9013, 0.5556, 0.8137], ["Si", 0.824, 0.1002, 0.8961], ["O", 0.9883, 0.4547, 0.4833], ["Dy", 0.01, 0.0571, 0.7909], ["O", 0.2133, 0.5884, 0.9873], ["O", 0.234, 0.5992, 0.9079], ["O", 0.9015, 0.8864, 0.9749], ["Dy", 0.581, 0.4576, 0.7877], ["Dy", 0.956, 0.7335, 0.7945], ["Dy", 0.3497, 0.1893, 0.5322], ["Si", 0.8721, 0.741, 0.6122], ["O", 0.4813, 0.0404, 0.8894], ["O", 0.2822, 0.3593, 0.6701], ["O", 0.5201, 0.4893, 0.5049], ["Dy", 0.6307, 0.812, 0.659], ["Si", 0.373, 0.8713, 0.5138], ["O", 0.2551, 0.6601, 0.694], ["O", 0.8263, 0.8574, 0.638], ["O", 0.8111, 0.2499, 0.4952], ["O", 0.4312, 0.9602, 0.7843], ["O", 0.0115, 0.7, 0.6253], ["Si", 0.4146, 0.4191, 0.6807], ["Dy", 0.7502, 0.2989, 0.5606], ["Dy", 0.2876, 0.5596, 0.7657], ["Si", 0.5017, 0.3998, 0.547], ["Si", 0.7667, 0.899, 0.834], ["O", 0.3368, 0.2218, 0.9055], ["O", 0.2039, 0.3026, 0.7976], ["O", 0.1944, 0.5312, 0.8306], ["Si", 0.3196, 0.7874, 0.6868], ["O", 0.2426, 0.8931, 0.7141], ["O", 0.8915, 0.8525, 0.4599], ["O", 0.0813, 0.9608, 0.6557], ["Dy", 0.9144, 0.0493, 0.6326], ["Si", 0.1054, 0.6595, 0.587], ["O", 0.8083, 0.3617, 0.6318], ["Dy", 0.0259, 0.1641, 0.5373], ["Si", 0.4718, 0.1738, 0.9097], ["Dy", 0.1351, 0.2902, 0.7141], ["O", 0.7487, 0.0248, 0.861], ["O", 0.7251, 0.4478, 0.7328], ["O", 0.0263, 0.0189, 0.4874], ["O", 0.5767, 0.7034, 0.6049], ["Dy", 0.1824, 0.365, 0.6064], ["O", 0.67, 0.2664, 0.8094], ["Dy", 0.7899, 0.2562, 0.7448], ["Dy", 0.6538, 0.4988, 0.6457], ["O", 0.0294, 0.3645, 0.5571], ["Dy", 0.3749, 0.8743, 0.9043], ["O", 0.5501, 0.2649, 0.539], ["O", 0.0165, 0.2634, 0.9451], ["O", 0.8602, 0.7734, 0.5617], ["O", 0.681, 0.4497, 0.8557], ["O", 0.5503, 0.2647, 0.8796], ["O", 0.1142, 0.4635, 0.7427], ["O", 0.253, 0.8401, 0.4842], ["Dy", 0.1582, 0.139, 0.9139], ["Si", 0.137, 0.6046, 0.9455], ["O", 0.4207, 0.4843, 0.8167], ["O", 0.0633, 0.7301, 0.9506], ["O", 0.5163, 0.3152, 0.6716], ["O", 0.0341, 0.9912, 0.5717], ["O", 0.7035, 0.6982, 0.4854], ["Si", 0.6833, 0.0277, 0.7088], ["O", 0.0256, 0.2329, 0.6398], ["Dy", 0.2115, 0.9712, 0.6003], ["O", 0.3692, 0.3905, 0.9851], ["O", 0.3751, 0.7216, 0.7749], ["O", 0.3129, 0.1893, 0.7386], ["Si", 0.191, 0.6467, 0.861], ["O", 0.2067, 0.0694, 0.8042], ["Dy", 0.3868, 0.6676, 0.6001], ["O", 0.6298, 0.8779, 0.8217], ["O", 0.9277, 0.4147, 0.8791], ["O", 0.116, 0.651, 0.4592], ["Si", 0.7468, 0.5953, 0.734], ["Si", 0.6788, 0.3066, 0.8594], ["Dy", 0.0276, 0.4093, 0.8129], ["O", 0.3113, 0.8204, 0.6362], ["O", 0.3787, 0.3416, 0.463], ["O", 0.0515, 0.682, 0.8665], ["O", 0.1203, 0.7084, 0.763], ["O", 0.9641, 0.0696, 0.8876], ["O", 0.4023, 0.2073, 0.8167], ["Dy", 0.0617, 0.6086, 0.7006], ["Si", 0.1717, 0.0075, 0.6917], ["O", 0.4759, 0.9195, 0.4812], ["Si", 0.9662, 0.4759, 0.5334], ["O", 0.3543, 0.9085, 0.9788], ["O", 0.4934, 0.7592, 0.9408], ["O", 0.8504, 0.9307, 0.7937], ["O", 0.6163, 0.1206, 0.742], ["Dy", 0.3204, 0.3664, 0.8537], ["O", 0.0361, 0.4548, 0.6513], ["O", 0.7801, 0.0585, 0.9433], ["O", 0.1986, 0.9542, 0.9037], ["O", 0.6851, 0.8908, 0.7238], ["O", 0.8586, 0.1521, 0.5774], ["O", 0.1567, 0.7829, 0.5679], ["O", 0.182, 0.0923, 0.9784], ["O", 0.7657, 0.5503, 0.9449], ["O", 0.5951, 0.0233, 0.667], ["O", 0.6723, 0.6427, 0.6931], ["O", 0.6197, 0.1155, 0.4611], ["Dy", 0.5491, 0.0734, 0.8162], ["O", 0.7795, 0.2353, 0.8868], ["O", 0.0665, 0.8899, 0.8218], ["O", 0.7909, 0.6236, 0.6171], ["O", 0.4602, 0.7992, 0.6969], ["O", 0.8672, 0.3768, 0.9922], ["O", 0.9412, 0.2406, 0.7879], ["O", 0.9293, 0.3211, 0.7047], ["O", 0.6025, 0.4598, 0.5778], ["Dy", 0.0317, 0.8687, 0.8884], ["O", 0.3645, 0.3834, 0.562], ["Si", 0.9384, 0.3456, 0.6542], ["O", 0.2766, 0.7616, 0.854], ["O", 0.0947, 0.0822, 0.7261], ["Dy", 0.696, 0.6386, 0.5504], ["Dy", 0.8201, 0.5771, 0.8758], ["Si", 0.2847, 0.1824, 0.7885], ["O", 0.4302, 0.458, 0.73], ["Si", 0.027, 0.3774, 0.9121], ["O", 0.8345, 0.793, 0.8602], ["O", 0.8243, 0.4807, 0.5416], ["O", 0.5212, 0.1911, 0.9574], ["O", 0.1989, 0.2071, 0.4878], ["Dy", 0.4485, 0.1431, 0.6922], ["O", 0.3372, 0.9872, 0.5429], ["Dy", 0.0111, 0.8485, 0.5259], ["O", 0.8823, 0.645, 0.731], ["O", 0.81, 0.0924, 0.6982], ["O", 0.1339, 0.3303, 0.8819]]}, "structure_after_r2scan": {"lattice_angstrom": [[11.229, 0.0, 0.0], [0.0, 11.229, 0.0], [0.0, 0.0, 31.76]], "sites_fractional": [["Ge", 0.9758, 0.9727, 0.4364], ["Ge", 0.2514, 0.2619, 0.4391], ["Ge", 0.0253, 0.5304, 0.4374], ["Ge", 0.2237, 0.7452, 0.4386], ["Ge", 0.521, 0.0082, 0.4383], ["Ge", 0.7339, 0.2179, 0.4485], ["Ge", 0.4768, 0.4592, 0.4509], ["Ge", 0.7601, 0.7596, 0.4408], ["Ge", 0.3676, 0.1178, 0.3982], ["Ge", 0.376, 0.6172, 0.4051], ["Ge", 0.8656, 0.1215, 0.3975], ["Ge", 0.8673, 0.6206, 0.3964], ["Si", 0.1299, 0.3856, 0.3955], ["Si", 0.121, 0.875, 0.3924], ["Si", 0.6278, 0.3682, 0.4045], ["Si", 0.6332, 0.8766, 0.3954], ["Si", 0.2477, 0.9981, 0.3525], ["Si", 0.2553, 0.5034, 0.3538], ["Si", 0.7495, 0.999, 0.3517], ["Si", 0.7434, 0.4921, 0.3555], ["Ge", 0.0004, 0.2518, 0.3553], ["Ge", 0.9953, 0.7466, 0.3521], ["Ge", 0.5006, 0.2499, 0.3563], ["Ge", 0.5003, 0.7472, 0.3564], ["Ge", 0.1264, 0.1236, 0.3094], ["Ge", 0.3736, 0.3764, 0.3094], ["Ge", 0.1264, 0.6236, 0.3094], ["Ge", 0.3736, 0.8764, 0.3094], ["Ge", 0.6264, 0.1236, 0.3094], ["Ge", 0.8736, 0.3764, 0.3094], ["Ge", 0.6264, 0.6236, 0.3094], ["Ge", 0.8736, 0.8764, 0.3094], ["Ge", 0.0014, 0.9986, 0.2642], ["Ge", 0.2486, 0.2514, 0.2642], ["Ge", 0.0014, 0.4986, 0.2642], ["Ge", 0.2486, 0.7514, 0.2642], ["Ge", 0.5014, 0.9986, 0.2642], ["Ge", 0.7486, 0.2514, 0.2642], ["Ge", 0.5014, 0.4986, 0.2642], ["Ge", 0.7486, 0.7514, 0.2642], ["Ge", 0.3736, 0.1236, 0.22], ["Ge", 0.3736, 0.6236, 0.22], ["Ge", 0.8736, 0.1236, 0.22], ["Ge", 0.8736, 0.6236, 0.22], ["Si", 0.1264, 0.3764, 0.22], ["Si", 0.1264, 0.8764, 0.22], ["Si", 0.6264, 0.3764, 0.22], ["Si", 0.6264, 0.8764, 0.22], ["Si", 0.2486, 0.9986, 0.1768], ["Si", 0.2486, 0.4986, 0.1768], ["Si", 0.7486, 0.9986, 0.1768], ["Si", 0.7486, 0.4986, 0.1768], ["Ge", 0.0014, 0.2514, 0.1768], ["Ge", 0.0014, 0.7514, 0.1768], ["Ge", 0.5014, 0.2514, 0.1768], ["Ge", 0.5014, 0.7514, 0.1768], ["Ge", 0.1264, 0.1236, 0.1326], ["Ge", 0.3736, 0.3764, 0.1326], ["Ge", 0.1264, 0.6236, 0.1326], ["Ge", 0.3736, 0.8764, 0.1326], ["Ge", 0.6264, 0.1236, 0.1326], ["Ge", 0.8736, 0.3764, 0.1326], ["Ge", 0.6264, 0.6236, 0.1326], ["Ge", 0.8736, 0.8764, 0.1326], ["Ge", 0.0005, 0.0004, 0.0876], ["Ge", 0.2467, 0.2493, 0.0896], ["Ge", 0.998, 0.5043, 0.0869], ["Ge", 0.2498, 0.749, 0.0883], ["Ge", 0.5079, 0.0002, 0.0856], ["Ge", 0.7449, 0.2529, 0.0838], ["Ge", 0.5097, 0.4996, 0.087], ["Ge", 0.7431, 0.7561, 0.0835], ["Ge", 0.3724, 0.1259, 0.0464], ["Ge", 0.3888, 0.6345, 0.0457], ["Ge", 0.8757, 0.1206, 0.0404], ["Ge", 0.868, 0.6249, 0.0398], ["Si", 0.1302, 0.3784, 0.0467], ["Si", 0.1301, 0.8788, 0.0457], ["Si", 0.6281, 0.3866, 0.0366], ["Si", 0.6302, 0.8895, 0.0335], ["Si", 0.254, 0.999, 0.0046], ["Si", 0.2789, 0.485, 0.0117], ["Si", 0.7896, 0.9855, 0.9899], ["Si", 0.7744, 0.488, 0.9912], ["Ge", 0.9848, 0.2764, 0.0027], ["Ge", 0.9872, 0.7749, 0.0022], ["Ge", 0.4686, 0.2737, 0.0015], ["Ge", 0.4662, 0.7899, 0.9933], ["Dy", 0.5278, 0.794, 0.7621], ["O", 0.1948, 0.5626, 0.5985], ["O", 0.0149, 0.5981, 0.5463], ["O", 0.2658, 0.0658, 0.6611], ["O", 0.404, 0.7544, 0.5376], ["O", 0.1954, 0.1751, 0.5739], ["O", 0.6521, 0.6265, 0.774], ["O", 0.44, 0.5202, 0.647], ["Dy", 0.2347, 0.8551, 0.7873], ["O", 0.0423, 0.4854, 0.9408], ["O", 0.8865, 0.5451, 0.8128], ["Si", 0.8068, 0.0904, 0.8975], ["O", 0.9807, 0.4511, 0.482], ["Dy", 0.9927, 0.0476, 0.7853], ["O", 0.2027, 0.5867, 0.9864], ["O", 0.2203, 0.6035, 0.9071], ["O", 0.8883, 0.8829, 0.9773], ["Dy", 0.5649, 0.4489, 0.7853], ["Dy", 0.9388, 0.7241, 0.7937], ["Dy", 0.3405, 0.1862, 0.5307], ["Si", 0.8599, 0.7355, 0.6111], ["O", 0.4619, 0.0315, 0.8889], ["O", 0.2711, 0.3548, 0.6686], ["O", 0.5149, 0.4879, 0.5054], ["Dy", 0.6179, 0.807, 0.6567], ["Si", 0.367, 0.8706, 0.5122], ["O", 0.2411, 0.6529, 0.6937], ["O", 0.8149, 0.8521, 0.637], ["O", 0.8101, 0.241, 0.4957], ["O", 0.4146, 0.9516, 0.7828], ["O", 0.9991, 0.6933, 0.6238], ["Si", 0.4033, 0.4143, 0.6793], ["Dy", 0.7406, 0.2935, 0.5594], ["Dy", 0.2734, 0.5515, 0.7648], ["Si", 0.4934, 0.3958, 0.5467], ["Si", 0.7492, 0.8899, 0.8337], ["O", 0.3204, 0.2157, 0.9044], ["O", 0.1887, 0.2939, 0.7947], ["O", 0.1795, 0.5221, 0.8303], ["Si", 0.3063, 0.779, 0.6846], ["O", 0.2282, 0.8848, 0.7117], ["O", 0.8861, 0.85, 0.4591], ["O", 0.0705, 0.9522, 0.6529], ["Dy", 0.9046, 0.0432, 0.6311], ["Si", 0.093, 0.6548, 0.5852], ["O", 0.7987, 0.3558, 0.631], ["Dy", 0.0136, 0.16, 0.5358], ["Si", 0.455, 0.166, 0.9083], ["Dy", 0.1242, 0.2853, 0.7116], ["O", 0.7324, 0.0093, 0.8641], ["O", 0.7107, 0.4423, 0.7296], ["O", 0.0184, 0.0153, 0.4872], ["O", 0.5647, 0.6997, 0.6026], ["Dy", 0.1712, 0.3598, 0.6046], ["O", 0.6549, 0.2583, 0.8073], ["Dy", 0.7758, 0.2506, 0.7426], ["Dy", 0.6442, 0.4918, 0.6454], ["O", 0.0172, 0.3607, 0.5563], ["Dy", 0.3586, 0.8644, 0.9019], ["O", 0.5413, 0.2609, 0.5386], ["O", 0.0075, 0.259, 0.9456], ["O", 0.8476, 0.7681, 0.5608], ["O", 0.6652, 0.4394, 0.8551], ["O", 0.5345, 0.2519, 0.8767], ["O", 0.0987, 0.4566, 0.7422], ["O", 0.2484, 0.841, 0.4823], ["Dy", 0.1431, 0.1299, 0.9134], ["Si", 0.1245, 0.6015, 0.9448], ["O", 0.4054, 0.4755, 0.8153], ["O", 0.0468, 0.7245, 0.9506], ["O", 0.5047, 0.3099, 0.6706], ["O", 0.0214, 0.9869, 0.5706], ["O", 0.6981, 0.6972, 0.4849], ["Si", 0.67, 0.0216, 0.707], ["O", 0.0173, 0.2269, 0.6391], ["Dy", 0.2006, 0.9653, 0.5975], ["O", 0.3607, 0.3894, 0.9855], ["O", 0.3609, 0.7137, 0.773], ["O", 0.3007, 0.1807, 0.7363], ["Si", 0.1744, 0.6407, 0.8593], ["O", 0.1874, 0.061, 0.8009], ["Dy", 0.3762, 0.6603, 0.5971], ["O", 0.6126, 0.8716, 0.8203], ["O", 0.913, 0.4076, 0.8794], ["O", 0.1071, 0.6532, 0.4599], ["Si", 0.7318, 0.5895, 0.7324], ["Si", 0.6636, 0.296, 0.8574], ["Dy", 0.0117, 0.3987, 0.8115], ["O", 0.2981, 0.8093, 0.6339], ["O", 0.3752, 0.3401, 0.4638], ["O", 0.0348, 0.6751, 0.8646], ["O", 0.1052, 0.7005, 0.7628], ["O", 0.9474, 0.0596, 0.8915], ["O", 0.3836, 0.1956, 0.8152], ["Dy", 0.0485, 0.6017, 0.7001], ["Si", 0.1606, 1.0, 0.6887], ["O", 0.4726, 0.9197, 0.481], ["Si", 0.9549, 0.4713, 0.5318], ["O", 0.3449, 0.9065, 0.979], ["O", 0.4761, 0.7541, 0.9406], ["O", 0.8332, 0.9246, 0.7939], ["O", 0.6005, 0.1129, 0.7402], ["Dy", 0.3037, 0.3544, 0.8508], ["O", 0.0269, 0.4474, 0.6512], ["O", 0.763, 0.056, 0.9458], ["O", 0.1826, 0.9436, 0.9044], ["O", 0.6714, 0.8851, 0.7222], ["O", 0.8497, 0.1482, 0.5772], ["O", 0.1435, 0.7787, 0.5662], ["O", 0.1741, 0.09, 0.9781], ["O", 0.7589, 0.5428, 0.9455], ["O", 0.5841, 0.0177, 0.6647], ["O", 0.6586, 0.6401, 0.6918], ["O", 0.6151, 0.1167, 0.4619], ["Dy", 0.5327, 0.0655, 0.8141], ["O", 0.7629, 0.2245, 0.8856], ["O", 0.0494, 0.884, 0.8203], ["O", 0.778, 0.6189, 0.6165], ["O", 0.4464, 0.7945, 0.6952], ["O", 0.8628, 0.3744, 0.9945], ["O", 0.9237, 0.2307, 0.7871], ["O", 0.9188, 0.3134, 0.7037], ["O", 0.5932, 0.4547, 0.578], ["Dy", 0.0158, 0.8624, 0.8861], ["O", 0.3561, 0.3802, 0.5619], ["Si", 0.9285, 0.3388, 0.6532], ["O", 0.2587, 0.7558, 0.8507], ["O", 0.0828, 0.0765, 0.7224], ["Dy", 0.6845, 0.6327, 0.5491], ["Dy", 0.8033, 0.5671, 0.8747], ["Si", 0.268, 0.1725, 0.7858], ["O", 0.4175, 0.4515, 0.7289], ["Si", 0.0152, 0.3704, 0.9112], ["O", 0.8165, 0.7808, 0.8586], ["O", 0.8129, 0.4751, 0.5399], ["O", 0.5053, 0.1875, 0.9558], ["O", 0.1923, 0.2061, 0.4862], ["Dy", 0.4368, 0.1371, 0.6895], ["O", 0.33, 0.9852, 0.5418], ["Dy", 0.9969, 0.844, 0.5245], ["O", 0.8678, 0.6388, 0.7306], ["O", 0.7976, 0.0864, 0.6977], ["O", 0.1173, 0.3197, 0.8797]]}, "definitions": "The barrier for holes is the channel's valence edge less the insulator's, and that for electrons is the insulator's conduction edge less the channel's. By our own rule, the glass's valence edge passes over one filled level for every 20 anions, which in oxides usually puts it 0.2 to 0.7 eV under the highest, and with nitrogen can put it further. Its conduction edge passes over up to as many empty levels that are spread over fewer than ten atoms.", "run_times": ["r²SCAN and HSE06 on the channel's crystal in our DFT code (8 atoms): 227 s on 16 vCPUs (AMD EPYC).", "melt, quench and vibrations of the glass with PET-MAD, 6 runs (108 atoms): 1,056 to 2,107 s each on 4 vCPUs (AMD EPYC, Intel Xeon).", "r²SCAN relaxation of the glass in our DFT code, 6 runs (108 atoms): 201 to 553 s each on 16 vCPUs (AMD EPYC, Intel Xeon).", "levels of the glass in our DFT code, once with HSE06 and twice with dielectric-dependent PBE0, 6 runs (108 atoms): 202 to 467 s each on 16 vCPUs (AMD EPYC, Intel Xeon).", "melt and quench of the insulator on the channel with PET-MAD, 10 runs (231 atoms): 1,111 to 1,419 s each on 16 vCPUs (AMD EPYC, Intel Xeon).", "r²SCAN relaxation of the stack in our DFT code, 10 runs (231 atoms): 155 to 488 s each on 16 vCPUs (AMD EPYC, Intel Xeon)."]}